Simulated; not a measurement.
{"formula": "Ag10Si4O13", "space_group": "P-1", "property": "refractive index and optical absorption", "method": {"name": "r²SCAN by independent particles, moved to HSE06's gap, without excitons, local fields, phonons or spin–orbit coupling", "program": "dft", "known_error": "In our tests on 54 crystals with direct gaps over 1.2 eV, it missed the refractive index measured below the gap by 3% on average, while Abbe numbers were about a quarter too high, and absorption near the edge was often only half the measured."}, "notes": ["The onsets share the error of HSE06's gap. In our tests on 80 compounds of Cu or Ag, HSE06 missed the measured gap by 0.35 eV on average, and was usually too narrow.", "The remaining notes are on the crystal's structure and ground state.", "r²SCAN puts Cu's and Ag's filled d levels too high, so such a compound's gap is typically 0.8 to 1.5 eV too narrow, and can close."], "caution": "Some of these results are doubtful; see the notes after them.", "values": {"refractive_index_at_long_wavelengths": 2.07, "electronic_permittivity": 4.3, "refractive_index_at_589_nm": 2.21, "refractive_index_at_589_nm_by_polarisation": {"at 26° from b": 2.19, "at 23° from c": 2.22, "at 46° from a": 2.23}, "birefringence_at_long_wavelengths": 0.016, "birefringence_at_589_nm": 0.041, "abbe_number": null, "onset_of_direct_absorption_at_1_per_μm_eV": 2.21, "onset_above_band_gap_eV": 0.57, "onset_of_direct_absorption_at_10_per_μm_eV": 3.47, "direct_absorption_at_589_nm_per_μm": 0.64, "efficiency_of_an_ideal_solar_cell_0.5_μm_thick_by_direct_absorption_percent": 15.1}, "structure": {"cell": {"a": 7.996, "b": 9.211, "c": 11.367, "alpha": 112.49, "beta": 98.25, "gamma": 101.56}, "sites": [["Ag", "2i", 0.0114, 0.1968, 0.076], ["Ag", "2i", 0.1231, 0.5983, 0.1341], ["Ag", "2i", 0.1678, 0.7192, 0.4202], ["Ag", "2i", 0.1539, 0.4058, 0.4205], ["Ag", "2i", 0.2131, 0.1654, 0.5626], ["Ag", "2i", 0.3208, 0.3695, 0.9295], ["Ag", "2i", 0.3049, 0.0693, 0.0606], ["Ag", "2i", 0.3836, 0.7673, 0.0431], ["Ag", "2i", 0.4269, 0.8691, 0.3282], ["Ag", "2i", 0.4297, 0.267, 0.4076], ["Si", "2i", 0.0716, 0.966, 0.2499], ["Si", "2i", 0.2159, 0.577, 0.7451], ["Si", "2i", 0.2637, 0.9106, 0.7344], ["Si", "2i", 0.4464, 0.5118, 0.2511], ["O", "2i", 0.0158, 0.791, 0.1226], ["O", "2i", 0.1093, -0.005, 0.7082], ["O", "2i", 0.1154, 0.4093, 0.6166], ["O", "2i", 0.1572, 0.7287, 0.7216], ["O", "2i", 0.1691, 0.5797, 0.8793], ["O", "2i", 0.1768, 0.1185, 0.2231], ["O", "2i", 0.1893, 0.9588, 0.376], ["O", "2i", 0.2745, 0.4215, 0.1271], ["O", "2i", 0.3675, 0.8872, 0.6208], ["O", "2i", 0.3894, 0.5578, 0.3892], ["O", "2i", 0.3914, 0.0143, 0.8809], ["O", "2i", 0.4311, 0.6176, 0.7606], ["O", "2i", 0.4318, 0.3268, 0.7556]], "relaxed_in": "r²SCAN", "starting_structure": "a measured one from the Crystallography Open Database"}, "ground_state": {"method": "r²SCAN", "program": "dft", "energy_above_hull_meV_per_atom": 23, "magnetic_order": "none"}, "notes_on_the_results": {"notes": ["Every transition is moved up by 0.95 eV, which makes the least direct gap 1.69 eV, as in HSE06. The band gap in HSE06 is 1.63 eV, and without phonons nothing is absorbed between the two.", "The transition across r²SCAN's least direct gap, at Γ, is forbidden or nearly so: its Kane energy 2|p|²/m is under 0.01 eV. No transition at that point up to 3.0 eV higher has a mean Kane energy of 1 eV.", "Direct absorption that is under 1 per μm, but can still matter in a thick piece, begins at the least direct gap of 1.69 eV.", "Some polarisation reaches 1 per μm at 2.09 eV, and at 2.32 eV all of them do, a spread of 0.23 eV. The first polarisation lies at 42° from a and the last at 34° from b, 78° apart.", "Up to 9 eV, the mean ε₂, smoothed by 0.1 eV, has a peak of 3.4 at 7.0 eV.", "Light of 589 nm lies above the direct gap, so the index there is the real part of a complex one, which we haven't tested and which can change fast with the wavelength. The mean index rises by 0.0720 from 656 to 486 nm, for an Abbe number of 16.9, which doesn't count, since the crystal absorbs at or near those wavelengths.", "Sunlight (AM1.5G) offers 24.6 mA/cm² above the band gap of 1.63 eV, of which a film 500 nm thick on a mirror, with no reflection at its front, absorbs 12.5 by direct transitions. With only the radiative loss of a perfect absorber with that gap, a film's efficiency would be 15.1%. That is as uncertain as the absorption near the edge.", "The shift exceeds the gap that it corrects, so the strength of the absorption near the edge is uncertain.", "The remaining notes are on the crystal's structure and ground state.", "The crystal's relaxation moved far from the starting structure."]}, "run_times": {"this_property": ["HSE06 single point with band energies (54 atoms, 12 k-points, bands at 7 k-points): 53 s on 32 vCPUs (AMD EPYC).", "r²SCAN single point with independent-particle optics (54 atoms, 60 k-points, 442 bands, k·p interpolation between the k-points): 3.0 min on 16 vCPUs (AMD EPYC).", "r²SCAN single point with independent-particle optics (54 atoms, 60 k-points, 1 k-point for the optics, 68 empty bands): 87 s on 16 vCPUs (AMD EPYC).", "Together these used 1.7 vCPU-hours."]}}